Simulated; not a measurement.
{"formula": "TaRh3Zn2", "space_group": "Cmmm", "property": "Bader charges", "method": {"name": "r²SCAN, with Bader's analysis of the density", "program": "our DFT code", "known_error": "In our tests on over 100 crystals, our DFT code's and VASP's mean charges of an element differed by 0.01 e in the median, and by about 0.3 e at most, in perchlorates, where our DFT code's match a calculation with all the electrons."}, "notes": ["Sites are numbered by element in the order of the structure's list, and are given only where an element's atoms differ by 0.05 e or more.", "A Bader charge is not an oxidation state: in a salt it's usually smaller, and in an alloy it also counts how the atoms share the space.", "Our own script averages the atoms' charges, and gives any maximum of the density on a bond between two like atoms of a non-metal or metalloid to those atoms.", "Electrons between the atoms, as in an electride, count as an atom's unless the density has a maximum there.", "The values leave out spin–orbit coupling."], "values": {"mean_charges_e": {"Ta": 1.56, "Rh": -0.78, "Zn": 0.39}, "charges_of_unlike_sites_e": {"Rh1": -0.74, "Rh2": -0.8}, "mean_basin_volumes_Å3": {"Ta": 12.2, "Rh": 16.9, "Zn": 11.1}}, "structure": {"cell": {"a": 4.342, "b": 13.01, "c": 6.024}, "sites": [["Ta", "4i", 0, 0.1586, 0], ["Rh", "4k", 0, 0, 0.2591], ["Rh", "8n", 0, 0.3318, 0.2484], ["Zn", "2b", 0.5, 0, 0], ["Zn", "2c", 0.5, 0, 0.5], ["Zn", "4j", 0, 0.1694, 0.5]], "relaxed_in": "r²SCAN", "starting_structure": "a calculated one from the Alexandria database"}, "ground_state": {"method": "r²SCAN", "program": "our DFT code", "energy_above_hull_meV_per_atom": 7, "magnetic_order": "none"}, "run_times": {"this_property": ["Our DFT code, r²SCAN single point with Bader charges (12 atoms, 540 k-points): 18 s on 16 vCPUs (AMD EPYC)."]}}